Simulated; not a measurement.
{"formula": "Ti3O(PO4)3", "space_group": "P2_1/m", "property": "band gap", "method": {"name": "HSE06, without phonons or spin–orbit coupling", "program": "dft", "known_error": "In our tests on seven magnetic oxides of Ti or V, HSE06's gap was 0.9 to 2.2 eV wider than the measured one."}, "notes": ["HSE06's band edges were sought on its k-mesh, at points where the ground state's bands lie at or near their edges, and where its own levels pointed to a narrower gap. So a place that symmetry doesn't fix is usually taken from those bands, and is only rough.", "HSE06 can hold up moments and open a false gap in a compound that is really a metal, as many with one d electron or a mixed valence are.", "Coordinates of k are in the reciprocal axes of the conventional cell.", "The remaining notes are on the crystal's structure and ground state.", "r²SCAN+U can choose the wrong magnetic order, or give one to a crystal that really has none.", "A U can give moments to a compound with one d electron that really has none, as it does the metal SrVO₃, and VO₂, whose ions really pair."], "values": {"band_gap_eV": 1.91, "gap_type": "indirect, but nearly direct", "valence_top_at": "zone-boundary point k = (0, 0.5, 0.5)", "conduction_bottom_at": "near k = (0.42, 0.4, 0)", "least_direct_gap_eV": 1.93, "least_direct_gap_at": "near k = (0.26, 0.43, 0.09)", "sizes_of_the_largest_moments_within_atomic_spheres_μB": {"Ti": 0.69}}, "structure": {"cell": {"a": 7.674, "b": 6.349, "c": 10.287, "beta": 97.98}, "sites": [["Ti", "2a", 0, 0, 0], ["Ti", "2e", 0.2103, 0.25, 0.5568], ["Ti", "2e", 0.6464, 0.25, 0.8139], ["P", "2e", 0.2635, 0.25, 0.2311], ["P", "2e", 0.3002, 0.25, 0.8749], ["P", "2e", 0.7837, 0.25, 0.5196], ["O", "2e", 0.0909, 0.25, 0.1315], ["O", "2e", 0.2142, 0.25, 0.3731], ["O", "2e", 0.3379, 0.25, 0.7285], ["O", "2e", 0.4913, 0.25, 0.9448], ["O", "2e", 0.6655, 0.25, 0.6248], ["O", "2e", 0.8628, 0.25, 0.9009], ["O", "2e", 0.9818, 0.25, 0.5847], ["O", "4f", 0.1992, 0.0534, 0.903], ["O", "4f", 0.2451, 0.5518, 0.5643], ["O", "4f", 0.3682, 0.0541, 0.2087]], "relaxed_in": "r²SCAN+U (U = 1.4 eV on Ti)", "starting_structure": "a calculated one from the Materials Project"}, "ground_state": {"method": "r²SCAN+U", "program": "dft", "energy_above_hull_meV_per_atom": 33, "band_gap_eV": 1.07, "magnetic_order": "antiferromagnetic"}, "run_times": {"this_property": ["HSE06 single point with band energies (38 atoms, 18 k-points, bands at 9 k-points, spin-polarised): 1.8 min on 16 vCPUs (AMD EPYC)."]}}